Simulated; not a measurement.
{"formula": "BaHf(AsO4)2", "space_group": "P-3", "property": "spin–orbit splittings at the band edges", "method": {"name": "r²SCAN with spin–orbit coupling", "program": "dft", "known_error": "In our tests on 11 semiconductors with no atom heavier than tellurium, r²SCAN's split-off energies were typically 5% under the measured ones (in Carrier and Wei, arXiv:cond-mat/0403409), while its gaps are usually too narrow, and its spin splittings have had only one test against measurement (Sakano et al., arXiv:1205.3005)."}, "notes": ["The bands, and so the gap, were made self-consistent with spin–orbit coupling, with no atom moved.", "The crystal has an inversion, which with time reversal keeps every level twofold, so no band's spins are split.", "Coordinates of k are in the reciprocal axes of the conventional cell.", "The remaining notes are on the crystal's structure and ground state.", "The gap in r²SCAN is typically 20 to 30% too narrow, by our tests."], "caution": "The crystal's structure or ground state is in some doubt; see the notes after the results.", "values": {"r²SCAN_gap_without_the_coupling_eV": 4.94, "r²SCAN_gap_with_the_coupling_eV": 4.94, "valence_top_at": "near k = (0.34, 0.32, 0.11)", "conduction_bottom_at": "Γ", "valence_spin_splitting_meV": 0, "valence_spin_splitting_coefficient_α_eV_Å": 0, "conduction_spin_splitting_meV": 0, "conduction_spin_splitting_coefficient_α_eV_Å": 0}, "structure": {"cell": {"a": 5.273, "c": 7.719}, "sites": [["Ba", "1a", 0, 0, 0], ["Hf", "1b", 0, 0, 0.5], ["As", "2d", "1/3", "2/3", 0.2596], ["O", "2d", "1/3", "2/3", 0.0452], ["O", "6g", 0.0741, 0.3352, 0.3333]], "relaxed_in": "r²SCAN", "starting_structure": "a calculated one from the Alexandria database"}, "ground_state": {"method": "r²SCAN", "program": "dft", "energy_above_hull_meV_per_atom": 14, "magnetic_order": "none"}, "notes_on_the_results": {"notes": ["Without the coupling, neither edge is a threefold level that lies clear of the other bands, so no split-off energy is given.", "The remaining notes are on the crystal's structure and ground state.", "The crystal lies 14 meV per atom above another structure of this formula, one from OQMD in space group C2/m."]}, "run_times": {"this_property": ["r²SCAN+SOC single point with band energies (12 atoms, 48 k-points, with a search for the band edges over many further k-points): 13 s on 16 vCPUs (AMD EPYC)."]}}